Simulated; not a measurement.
{"material": "amorphous La₀.₈Sr₀.₂O₁.₄ on GaN", "family": "amorphous insulators on GaN and silicon carbide", "design": {"channel": "GaN", "host": "La", "guest": "Sr", "share": 0.2, "nitrogen": 0}, "what": "one periodic stack of amorphous La₀.₈Sr₀.₂O₁.₄ and GaN(0001), with two interfaces", "formula": "Ga120La32Sr8H18N120O65", "method": "Quenched from the melt with the learned potential PET-MAD, and partly relaxed in r²SCAN with the channel's inner planes held. The barriers use this stack's line-up, HSE06 edges for the channel, and dielectric-dependent PBE0 edges for the vibrating glass. The channel is two mirrored halves, whose backs are capped with hydrogen and face each other across a gap.", "check_against_measurements": {"summary": "Barriers for holes were compared with 18 photoemission values from three groups, mostly of simple oxides on GaN. A change of insulator within one group's values was 0.63 eV off, against 1.03 eV for predicting no change, but among the metal oxides alone it was hardly better than predicting no change. Barriers for electrons failed the same check (1.6 eV off, no better than no change), and oxynitrides, the interface's own dipole and the other properties are unchecked.", "properties": {"barrier for holes": {"bar": "missed, with an error in a change of 0.63 eV, where 0.5 was allowed and predicting no change gives 1.03", "least_change_taken_as_resolved": "0.65 eV"}}, "failed": {"barrier for electrons": "an error in a change of 1.63 eV, against a bar of 0.50 and 1.60 for predicting no change"}}, "known_limit": "Against 12 measured cases on GaN and SiC, ten of this method's conduction edges were within about 0.8 eV, as often high as low. MgO's was about 3 eV too low, and that of an oxide of Al and Ti 1.5 eV too high. So a change in the barrier for electrons between insulators was no better than predicting none.", "caveats": ["By our own rule, a cell is partly crystallised if its cations' strongest Bragg peak is over half a perfect crystal's. Glassy ones have 0.15 to 0.4 of it, and some lie between.", "The hybrid's gaps of these glasses can miss those of real films by about 2 eV either way. Silica's is 9.9 eV against a measured 8.9 (Afanas'ev and Stesmans, 2000), and MgO's barriers on GaN are 2.3 eV for holes and 0.1 for electrons, against a measured 1.2 and 2.8 (Supardan and colleagues, 2019)."], "against_photoemission": "This very pair wasn't compared. In the check's La₂O₃ on GaN, the barrier for holes is 0.97 eV below one group's measured value. This design may miss by another amount.", "quench_ps": 13.8, "partly_crystallised": false, "strongest_bragg_peak_of_the_cations": 0.349, "barriers_ev": {"electrons": 1.466, "holes": 0.311}, "r2scan_gap_at_one_k_point_ev": 2.046, "largest_force_left_ev_angstrom": 0.295, "structure_from_learned_potential": {"lattice_angstrom": [[9.567, 5.524, 0.0], [-9.567, 5.524, 0.0], [0.0, 0.0, 49.461]], "sites_fractional": [["Ga", 0.0097, 0.5001, 0.5661], ["Ga", 0.1629, 0.8313, 0.5695], ["Ga", 0.0029, 0.0088, 0.5674], ["Ga", 0.1758, 0.338, 0.5665], ["Ga", 0.3428, 0.6736, 0.5688], ["Ga", 0.3284, 0.1639, 0.5671], ["Ga", 0.5015, 0.5064, 0.5548], ["Ga", 0.673, 0.8388, 0.5704], ["Ga", 0.4993, 0.0001, 0.568], ["Ga", 0.6597, 0.3285, 0.5666], ["Ga", 0.8289, 0.6553, 0.5682], ["Ga", 0.8341, 0.1698, 0.5666], ["N", 0.1729, 0.6713, 0.5549], ["N", 0.3309, 0.9984, 0.5551], ["N", 0.1684, 0.1689, 0.5532], ["N", 0.3345, 0.5069, 0.5523], ["N", 0.5081, 0.8381, 0.555], ["N", 0.4964, 0.334, 0.553], ["N", 0.6718, 0.6726, 0.5542], ["N", 0.8342, 0.0026, 0.5545], ["N", 0.6646, 0.1661, 0.5541], ["N", 0.8348, 0.4936, 0.5547], ["N", 0.9948, 0.8315, 0.5563], ["N", 0.0055, 0.3324, 0.5538], ["Ga", 0.168, 0.6682, 0.5152], ["Ga", 0.3328, 0.9988, 0.5153], ["Ga", 0.1666, 0.1666, 0.5143], ["Ga", 0.3293, 0.5008, 0.5129], ["Ga", 0.5015, 0.8341, 0.5155], ["Ga", 0.4993, 0.3296, 0.5132], ["Ga", 0.672, 0.6724, 0.5137], ["Ga", 0.8335, 0.0004, 0.5151], ["Ga", 0.6663, 0.1657, 0.5147], ["Ga", 0.8338, 0.4991, 0.5149], ["Ga", 0.0003, 0.8337, 0.5158], ["Ga", 0.0001, 0.3327, 0.5146], ["N", 0.0, 0.5, 0.5018], ["N", 0.1667, 0.8333, 0.5018], ["N", 0.0, 0.0, 0.5018], ["N", 0.1667, 0.3333, 0.5018], ["N", 0.3333, 0.6667, 0.5018], ["N", 0.3333, 0.1667, 0.5018], ["N", 0.5, 0.5, 0.5018], ["N", 0.6667, 0.8333, 0.5018], ["N", 0.5, 0.0, 0.5018], ["N", 0.6667, 0.3333, 0.5018], ["N", 0.8333, 0.6667, 0.5018], ["N", 0.8333, 0.1667, 0.5018], ["Ga", 0.0, 0.5, 0.4622], ["Ga", 0.1667, 0.8333, 0.4622], ["Ga", 0.0, 0.0, 0.4622], ["Ga", 0.1667, 0.3333, 0.4622], ["Ga", 0.3333, 0.6667, 0.4622], ["Ga", 0.3333, 0.1667, 0.4622], ["Ga", 0.5, 0.5, 0.4622], ["Ga", 0.6667, 0.8333, 0.4622], ["Ga", 0.5, 0.0, 0.4622], ["Ga", 0.6667, 0.3333, 0.4622], ["Ga", 0.8333, 0.6667, 0.4622], ["Ga", 0.8333, 0.1667, 0.4622], ["N", 0.1667, 0.6667, 0.4493], ["N", 0.3333, 1.0, 0.4493], ["N", 0.1667, 0.1667, 0.4493], ["N", 0.3333, 0.5, 0.4493], ["N", 0.5, 0.8333, 0.4493], ["N", 0.5, 0.3333, 0.4493], ["N", 0.6667, 0.6667, 0.4493], ["N", 0.8333, 1.0, 0.4493], ["N", 0.6667, 0.1667, 0.4493], ["N", 0.8333, 0.5, 0.4493], ["N", 0.0, 0.8333, 0.4493], ["N", 1.0, 0.3333, 0.4493], ["Ga", 0.1667, 0.6667, 0.4097], ["Ga", 0.3333, 1.0, 0.4097], ["Ga", 0.1667, 0.1667, 0.4097], ["Ga", 0.3333, 0.5, 0.4097], ["Ga", 0.5, 0.8333, 0.4097], ["Ga", 0.5, 0.3333, 0.4097], ["Ga", 0.6667, 0.6667, 0.4097], ["Ga", 0.8333, 1.0, 0.4097], ["Ga", 0.6667, 0.1667, 0.4097], ["Ga", 0.8333, 0.5, 0.4097], ["Ga", 0.0, 0.8333, 0.4097], ["Ga", 1.0, 0.3333, 0.4097], ["N", 0.0, 0.5, 0.3968], ["N", 0.1667, 0.8333, 0.3968], ["N", 0.0, 0.0, 0.3968], ["N", 0.1667, 0.3333, 0.3968], ["N", 0.3333, 0.6667, 0.3968], ["N", 0.3333, 0.1667, 0.3968], ["N", 0.5, 0.5, 0.3968], ["N", 0.6667, 0.8333, 0.3968], ["N", 0.5, 0.0, 0.3968], ["N", 0.6667, 0.3333, 0.3968], ["N", 0.8333, 0.6667, 0.3968], ["N", 0.8333, 0.1667, 0.3968], ["Ga", 0.0, 0.5, 0.3572], ["Ga", 0.1667, 0.8333, 0.3572], ["Ga", 0.0, 0.0, 0.3572], ["Ga", 0.1667, 0.3333, 0.3572], ["Ga", 0.3333, 0.6667, 0.3572], ["Ga", 0.3333, 0.1667, 0.3572], ["Ga", 0.5, 0.5, 0.3572], ["Ga", 0.6667, 0.8333, 0.3572], ["Ga", 0.5, 0.0, 0.3572], ["Ga", 0.6667, 0.3333, 0.3572], ["Ga", 0.8333, 0.6667, 0.3572], ["Ga", 0.8333, 0.1667, 0.3572], ["N", 0.1667, 0.6667, 0.3443], ["N", 0.3333, 1.0, 0.3443], ["N", 0.1667, 0.1667, 0.3443], ["N", 0.3333, 0.5, 0.3443], ["N", 0.5, 0.8333, 0.3443], ["N", 0.5, 0.3333, 0.3443], ["N", 0.6667, 0.6667, 0.3443], ["N", 0.8333, 1.0, 0.3443], ["N", 0.6667, 0.1667, 0.3443], ["N", 0.8333, 0.5, 0.3443], ["N", 0.0, 0.8333, 0.3443], ["N", 1.0, 0.3333, 0.3443], ["H", 0.3333, 1.0, 0.3237], ["H", 0.1667, 0.1667, 0.3237], ["H", 0.3333, 0.5, 0.3237], ["H", 0.5, 0.8333, 0.3237], ["H", 0.6667, 0.6667, 0.3237], ["H", 0.6667, 0.1667, 0.3237], ["H", 0.8333, 0.5, 0.3237], ["H", 0.0, 0.8333, 0.3237], ["H", 1.0, 0.3333, 0.3237], ["Ga", 0.0035, 0.5023, 0.0112], ["Ga", 0.1518, 0.8221, 0.0001], ["Ga", 0.9977, 0.0029, 0.9985], ["Ga", 0.1716, 0.3403, 0.9987], ["Ga", 0.3364, 0.6701, 0.9986], ["Ga", 0.3338, 0.1605, 0.999], ["Ga", 0.5006, 0.4929, 0.9979], ["Ga", 0.6665, 0.8329, 0.9983], ["Ga", 0.5033, 0.0011, 0.9982], ["Ga", 0.678, 0.338, 0.9997], ["Ga", 0.8323, 0.6682, 0.0107], ["Ga", 0.8319, 0.164, 0.9983], ["N", 0.171, 0.6682, 0.0145], ["N", 0.3272, 0.9897, 0.0117], ["N", 0.1684, 0.1694, 0.0115], ["N", 0.3386, 0.5037, 0.0121], ["N", 0.5021, 0.8348, 0.0123], ["N", 0.5038, 0.3289, 0.012], ["N", 0.6624, 0.6633, 0.0131], ["N", 0.8321, 0.9996, 0.0127], ["N", 0.669, 0.1677, 0.0126], ["N", 0.8361, 0.5029, 0.0158], ["N", 0.9977, 0.8379, 0.0145], ["N", 0.9997, 0.332, 0.013], ["Ga", 0.1714, 0.6705, 0.0541], ["Ga", 0.334, 0.9996, 0.0517], ["Ga", 0.1674, 0.1671, 0.0516], ["Ga", 0.3341, 0.5007, 0.0518], ["Ga", 0.5006, 0.8343, 0.0518], ["Ga", 0.4999, 0.3326, 0.0518], ["Ga", 0.6619, 0.6664, 0.0533], ["Ga", 0.8329, 0.9995, 0.0519], ["Ga", 0.6667, 0.1658, 0.052], ["Ga", 0.8309, 0.4977, 0.0556], ["Ga", 0.0031, 0.8375, 0.054], ["Ga", 0.9999, 0.3287, 0.0534], ["N", 0.0, 0.5, 0.0654], ["N", 0.1667, 0.8333, 0.0654], ["N", 0.0, 0.0, 0.0654], ["N", 0.1667, 0.3333, 0.0654], ["N", 0.3333, 0.6667, 0.0654], ["N", 0.3333, 0.1667, 0.0654], ["N", 0.5, 0.5, 0.0654], ["N", 0.6667, 0.8333, 0.0654], ["N", 0.5, 0.0, 0.0654], ["N", 0.6667, 0.3333, 0.0654], ["N", 0.8333, 0.6667, 0.0654], ["N", 0.8333, 0.1667, 0.0654], ["Ga", 0.0, 0.5, 0.105], ["Ga", 0.1667, 0.8333, 0.105], ["Ga", 0.0, 0.0, 0.105], ["Ga", 0.1667, 0.3333, 0.105], ["Ga", 0.3333, 0.6667, 0.105], ["Ga", 0.3333, 0.1667, 0.105], ["Ga", 0.5, 0.5, 0.105], ["Ga", 0.6667, 0.8333, 0.105], ["Ga", 0.5, 0.0, 0.105], ["Ga", 0.6667, 0.3333, 0.105], ["Ga", 0.8333, 0.6667, 0.105], ["Ga", 0.8333, 0.1667, 0.105], ["N", 0.1667, 0.6667, 0.118], ["N", 0.3333, 1.0, 0.118], ["N", 0.1667, 0.1667, 0.118], ["N", 0.3333, 0.5, 0.118], ["N", 0.5, 0.8333, 0.118], ["N", 0.5, 0.3333, 0.118], ["N", 0.6667, 0.6667, 0.118], ["N", 0.8333, 1.0, 0.118], ["N", 0.6667, 0.1667, 0.118], ["N", 0.8333, 0.5, 0.118], ["N", 0.0, 0.8333, 0.118], ["N", 1.0, 0.3333, 0.118], ["Ga", 0.1667, 0.6667, 0.1575], ["Ga", 0.3333, 1.0, 0.1575], ["Ga", 0.1667, 0.1667, 0.1575], ["Ga", 0.3333, 0.5, 0.1575], ["Ga", 0.5, 0.8333, 0.1575], ["Ga", 0.5, 0.3333, 0.1575], ["Ga", 0.6667, 0.6667, 0.1575], ["Ga", 0.8333, 1.0, 0.1575], ["Ga", 0.6667, 0.1667, 0.1575], ["Ga", 0.8333, 0.5, 0.1575], ["Ga", 0.0, 0.8333, 0.1575], ["Ga", 1.0, 0.3333, 0.1575], ["N", 0.0, 0.5, 0.1705], ["N", 0.1667, 0.8333, 0.1705], ["N", 0.0, 0.0, 0.1705], ["N", 0.1667, 0.3333, 0.1705], ["N", 0.3333, 0.6667, 0.1705], ["N", 0.3333, 0.1667, 0.1705], ["N", 0.5, 0.5, 0.1705], ["N", 0.6667, 0.8333, 0.1705], ["N", 0.5, 0.0, 0.1705], ["N", 0.6667, 0.3333, 0.1705], ["N", 0.8333, 0.6667, 0.1705], ["N", 0.8333, 0.1667, 0.1705], ["Ga", 0.0, 0.5, 0.21], ["Ga", 0.1667, 0.8333, 0.21], ["Ga", 0.0, 0.0, 0.21], ["Ga", 0.1667, 0.3333, 0.21], ["Ga", 0.3333, 0.6667, 0.21], ["Ga", 0.3333, 0.1667, 0.21], ["Ga", 0.5, 0.5, 0.21], ["Ga", 0.6667, 0.8333, 0.21], ["Ga", 0.5, 0.0, 0.21], ["Ga", 0.6667, 0.3333, 0.21], ["Ga", 0.8333, 0.6667, 0.21], ["Ga", 0.8333, 0.1667, 0.21], ["N", 0.1667, 0.6667, 0.223], ["N", 0.3333, 1.0, 0.223], ["N", 0.1667, 0.1667, 0.223], ["N", 0.3333, 0.5, 0.223], ["N", 0.5, 0.8333, 0.223], ["N", 0.5, 0.3333, 0.223], ["N", 0.6667, 0.6667, 0.223], ["N", 0.8333, 1.0, 0.223], ["N", 0.6667, 0.1667, 0.223], ["N", 0.8333, 0.5, 0.223], ["N", 0.0, 0.8333, 0.223], ["N", 1.0, 0.3333, 0.223], ["H", 0.3333, 1.0, 0.2436], ["H", 0.1667, 0.1667, 0.2436], ["H", 0.3333, 0.5, 0.2436], ["H", 0.5, 0.8333, 0.2436], ["H", 0.6667, 0.6667, 0.2436], ["H", 0.6667, 0.1667, 0.2436], ["H", 0.8333, 0.5, 0.2436], ["H", 0.0, 0.8333, 0.2436], ["H", 1.0, 0.3333, 0.2436], ["O", 0.9872, 0.0809, 0.9055], ["La", 0.0058, 0.746, 0.6889], ["O", 0.6672, 0.7758, 0.7979], ["O", 0.9814, 0.1644, 0.8072], ["O", 0.8841, 0.8644, 0.8462], ["O", 0.6286, 0.4157, 0.9008], ["O", 0.1988, 0.1778, 0.8501], ["La", 0.634, 0.4704, 0.7414], ["O", 0.1494, 0.8262, 0.6068], ["O", 0.7426, 0.3787, 0.9646], ["O", 0.2166, 0.8149, 0.6619], ["O", 0.2443, 0.2364, 0.7709], ["O", 0.7279, 0.1708, 0.799], ["O", 0.7086, 0.8516, 0.6075], ["La", 0.9049, 0.8314, 0.625], ["Sr", 0.4275, 0.6327, 0.8276], ["Sr", 0.9854, 0.4182, 0.9483], ["La", 0.75, 0.0019, 0.9309], ["La", 0.7583, 0.3159, 0.8783], ["O", 0.1144, 0.2916, 0.7165], ["O", 0.3338, 0.1404, 0.9619], ["O", 0.7759, 0.5249, 0.7801], ["La", 0.4163, 0.3126, 0.8734], ["O", 0.3111, 0.0828, 0.9023], ["O", 0.9416, 0.9085, 0.6694], ["La", 0.2193, 0.4245, 0.7573], ["O", 0.7959, 0.614, 0.6048], ["Sr", 0.3375, 0.8528, 0.7051], ["O", 0.5701, 0.2589, 0.7607], ["O", 0.1706, 0.3642, 0.9621], ["Sr", 0.8686, 0.7549, 0.9455], ["O", 0.0292, 0.4904, 0.6033], ["O", 0.6281, 0.1138, 0.9075], ["O", 0.6518, 0.7449, 0.9089], ["La", 0.994, 0.4001, 0.6937], ["La", 0.8234, 0.6796, 0.8141], ["O", 0.9817, 0.4268, 0.9008], ["O", 0.0164, 0.0398, 0.6046], ["Sr", 0.3434, 0.3994, 0.6923], ["O", 0.8477, 0.6417, 0.7249], ["La", 0.2936, 0.8701, 0.9417], ["O", 0.0162, 0.4328, 0.7692], ["O", 0.4888, 0.8794, 0.8358], ["O", 0.7686, 0.317, 0.7151], ["La", 0.1342, 0.0866, 0.8075], ["La", 0.4704, 0.4122, 0.6148], ["O", 0.1627, 0.9257, 0.7212], ["La", 0.289, 0.8434, 0.808], ["La", 0.9589, 0.3679, 0.8146], ["O", 0.0523, 0.7912, 0.793], ["La", 0.0034, 0.6322, 0.7556], ["O", 0.8361, 0.2338, 0.6565], ["O", 0.5086, 0.0469, 0.665], ["O", 0.832, 0.1849, 0.6039], ["O", 0.9913, 0.988, 0.9617], ["La", 0.6643, 0.0138, 0.6329], ["O", 0.3416, 0.6599, 0.7829], ["O", 0.5139, 0.0166, 0.9611], ["La", 0.8261, 0.4113, 0.6248], ["O", 0.8694, 0.5158, 0.8448], ["Sr", 0.0828, 0.2988, 0.8757], ["O", 0.7645, 0.9767, 0.7399], ["O", 0.1215, 0.622, 0.7152], ["La", 0.4361, 0.9773, 0.8747], ["Sr", 0.9742, 0.0263, 0.716], ["O", 0.2234, 0.3633, 0.6026], ["O", 0.8497, 0.2043, 0.8529], ["O", 0.9606, 0.7438, 0.8995], ["Sr", 0.5799, 0.2697, 0.8086], ["O", 0.4882, 0.3696, 0.6561], ["La", 0.5585, 0.7809, 0.7581], ["O", 0.3412, 0.0605, 0.7971], ["O", 0.4585, 0.277, 0.7118], ["O", 0.3021, 0.3839, 0.9056], ["O", 0.3328, 0.1829, 0.6042], ["O", 0.562, 0.5251, 0.8459], ["La", 0.5516, 0.2439, 0.9386], ["O", 0.3016, 0.7697, 0.902], ["La", 0.3447, 0.1071, 0.7488], ["La", 0.755, 0.0049, 0.8253], ["O", 0.619, 0.3215, 0.603], ["O", 0.324, 0.6867, 0.9618], ["O", 0.4791, 0.9578, 0.7455], ["O", 0.535, 0.2007, 0.8556], ["O", 0.8518, 0.1748, 0.9615], ["La", 0.437, 0.594, 0.9342], ["O", 0.4565, 0.5521, 0.735], ["O", 0.9242, 0.5363, 0.6635], ["O", 0.1624, 0.5121, 0.8431], ["O", 0.372, 0.6779, 0.605], ["La", 0.7138, 0.1555, 0.7516], ["O", 0.0845, 0.7588, 0.9655], ["O", 0.173, 0.4337, 0.6599], ["O", 0.5103, 0.4811, 0.9613], ["La", 0.0787, 0.9646, 0.8777], ["La", 0.6098, 0.2688, 0.6815], ["La", 0.042, 0.2404, 0.6292], ["O", 0.6704, 0.8159, 0.9618], ["La", 0.1714, 0.1852, 0.9382], ["O", 0.4942, 0.9993, 0.6056], ["La", 0.3256, 0.0108, 0.6323], ["La", 0.2036, 0.6361, 0.6333], ["O", 0.2078, 0.8621, 0.8514], ["La", 0.0953, 0.6356, 0.8744], ["La", 0.7305, 0.6488, 0.88]]}, "structure_after_r2scan": {"lattice_angstrom": [[9.567, 5.524, 0.0], [-9.567, 5.524, 0.0], [0.0, 0.0, 49.461]], "sites_fractional": [["Ga", 0.0068, 0.4976, 0.5667], ["Ga", 0.1616, 0.8298, 0.5694], ["Ga", 0.0011, 0.0075, 0.5676], ["Ga", 0.1741, 0.3362, 0.5663], ["Ga", 0.3401, 0.6727, 0.5699], ["Ga", 0.3263, 0.1616, 0.5672], ["Ga", 0.5001, 0.5046, 0.5558], ["Ga", 0.6715, 0.8362, 0.5705], ["Ga", 0.4987, 0.9996, 0.5682], ["Ga", 0.6572, 0.3287, 0.5663], ["Ga", 0.8291, 0.6548, 0.5686], ["Ga", 0.8311, 0.1675, 0.5669], ["N", 0.1703, 0.6685, 0.555], ["N", 0.3301, 0.9968, 0.5549], ["N", 0.1668, 0.1672, 0.5531], ["N", 0.3339, 0.5067, 0.5527], ["N", 0.506, 0.8361, 0.5553], ["N", 0.4931, 0.3318, 0.5527], ["N", 0.6707, 0.67, 0.5542], ["N", 0.8322, 0.001, 0.5544], ["N", 0.663, 0.1659, 0.554], ["N", 0.8336, 0.4929, 0.5545], ["N", 0.9941, 0.8313, 0.556], ["N", 0.0034, 0.3304, 0.5539], ["Ga", 0.1677, 0.6678, 0.5156], ["Ga", 0.3328, 0.9986, 0.5155], ["Ga", 0.1663, 0.1663, 0.5145], ["Ga", 0.3296, 0.5012, 0.5135], ["Ga", 0.5012, 0.8338, 0.516], ["Ga", 0.4989, 0.3299, 0.5133], ["Ga", 0.6717, 0.672, 0.5141], ["Ga", 0.8333, 0.0002, 0.5154], ["Ga", 0.666, 0.1656, 0.5149], ["Ga", 0.834, 0.4993, 0.5152], ["Ga", 0.0, 0.8337, 0.516], ["Ga", 0.9998, 0.3325, 0.5148], ["N", 0.0, 0.5, 0.5018], ["N", 0.1667, 0.8333, 0.5018], ["N", 0.0, 0.0, 0.5018], ["N", 0.1667, 0.3333, 0.5018], ["N", 0.3333, 0.6667, 0.5018], ["N", 0.3333, 0.1667, 0.5018], ["N", 0.5, 0.5, 0.5018], ["N", 0.6667, 0.8333, 0.5018], ["N", 0.5, 0.0, 0.5018], ["N", 0.6667, 0.3333, 0.5018], ["N", 0.8333, 0.6667, 0.5018], ["N", 0.8333, 0.1667, 0.5018], ["Ga", 0.0, 0.5, 0.4622], ["Ga", 0.1667, 0.8333, 0.4622], ["Ga", 0.0, 0.0, 0.4622], ["Ga", 0.1667, 0.3333, 0.4622], ["Ga", 0.3333, 0.6667, 0.4622], ["Ga", 0.3333, 0.1667, 0.4622], ["Ga", 0.5, 0.5, 0.4622], ["Ga", 0.6667, 0.8333, 0.4622], ["Ga", 0.5, 0.0, 0.4622], ["Ga", 0.6667, 0.3333, 0.4622], ["Ga", 0.8333, 0.6667, 0.4622], ["Ga", 0.8333, 0.1667, 0.4622], ["N", 0.1667, 0.6667, 0.4493], ["N", 0.3333, 1.0, 0.4493], ["N", 0.1667, 0.1667, 0.4493], ["N", 0.3333, 0.5, 0.4493], ["N", 0.5, 0.8333, 0.4493], ["N", 0.5, 0.3333, 0.4493], ["N", 0.6667, 0.6667, 0.4493], ["N", 0.8333, 1.0, 0.4493], ["N", 0.6667, 0.1667, 0.4493], ["N", 0.8333, 0.5, 0.4493], ["N", 0.0, 0.8333, 0.4493], ["N", 1.0, 0.3333, 0.4493], ["Ga", 0.1667, 0.6667, 0.4097], ["Ga", 0.3333, 1.0, 0.4097], ["Ga", 0.1667, 0.1667, 0.4097], ["Ga", 0.3333, 0.5, 0.4097], ["Ga", 0.5, 0.8333, 0.4097], ["Ga", 0.5, 0.3333, 0.4097], ["Ga", 0.6667, 0.6667, 0.4097], ["Ga", 0.8333, 1.0, 0.4097], ["Ga", 0.6667, 0.1667, 0.4097], ["Ga", 0.8333, 0.5, 0.4097], ["Ga", 0.0, 0.8333, 0.4097], ["Ga", 1.0, 0.3333, 0.4097], ["N", 0.0, 0.5, 0.3968], ["N", 0.1667, 0.8333, 0.3968], ["N", 0.0, 0.0, 0.3968], ["N", 0.1667, 0.3333, 0.3968], ["N", 0.3333, 0.6667, 0.3968], ["N", 0.3333, 0.1667, 0.3968], ["N", 0.5, 0.5, 0.3968], ["N", 0.6667, 0.8333, 0.3968], ["N", 0.5, 0.0, 0.3968], ["N", 0.6667, 0.3333, 0.3968], ["N", 0.8333, 0.6667, 0.3968], ["N", 0.8333, 0.1667, 0.3968], ["Ga", 0.0, 0.5, 0.3572], ["Ga", 0.1667, 0.8333, 0.3572], ["Ga", 0.0, 0.0, 0.3572], ["Ga", 0.1667, 0.3333, 0.3572], ["Ga", 0.3333, 0.6667, 0.3572], ["Ga", 0.3333, 0.1667, 0.3572], ["Ga", 0.5, 0.5, 0.3572], ["Ga", 0.6667, 0.8333, 0.3572], ["Ga", 0.5, 0.0, 0.3572], ["Ga", 0.6667, 0.3333, 0.3572], ["Ga", 0.8333, 0.6667, 0.3572], ["Ga", 0.8333, 0.1667, 0.3572], ["N", 0.1667, 0.6667, 0.3443], ["N", 0.3333, 1.0, 0.3443], ["N", 0.1667, 0.1667, 0.3443], ["N", 0.3333, 0.5, 0.3443], ["N", 0.5, 0.8333, 0.3443], ["N", 0.5, 0.3333, 0.3443], ["N", 0.6667, 0.6667, 0.3443], ["N", 0.8333, 1.0, 0.3443], ["N", 0.6667, 0.1667, 0.3443], ["N", 0.8333, 0.5, 0.3443], ["N", 0.0, 0.8333, 0.3443], ["N", 1.0, 0.3333, 0.3443], ["H", 0.3333, 1.0, 0.3237], ["H", 0.1667, 0.1667, 0.3237], ["H", 0.3333, 0.5, 0.3237], ["H", 0.5, 0.8333, 0.3237], ["H", 0.6667, 0.6667, 0.3237], ["H", 0.6667, 0.1667, 0.3237], ["H", 0.8333, 0.5, 0.3237], ["H", 0.0, 0.8333, 0.3237], ["H", 1.0, 0.3333, 0.3237], ["Ga", 0.0032, 0.5037, 0.0096], ["Ga", 0.1524, 0.8225, 0.0002], ["Ga", 0.9976, 0.0028, 0.9979], ["Ga", 0.1714, 0.3389, 0.9982], ["Ga", 0.3363, 0.6683, 0.9983], ["Ga", 0.3343, 0.1622, 0.9989], ["Ga", 0.5008, 0.4947, 0.9975], ["Ga", 0.6666, 0.834, 0.9981], ["Ga", 0.5, 0.999, 0.9984], ["Ga", 0.6767, 0.3383, 0.9997], ["Ga", 0.8328, 0.6686, 0.01], ["Ga", 0.8299, 0.1632, 0.9977], ["N", 0.1713, 0.668, 0.0146], ["N", 0.3262, 0.9906, 0.0121], ["N", 0.168, 0.1688, 0.0116], ["N", 0.3377, 0.5024, 0.0122], ["N", 0.5015, 0.8339, 0.0124], ["N", 0.5039, 0.3305, 0.0122], ["N", 0.6633, 0.6643, 0.0131], ["N", 0.8327, 0.0006, 0.0126], ["N", 0.6671, 0.1668, 0.0125], ["N", 0.8358, 0.5031, 0.0159], ["N", 0.998, 0.8381, 0.0145], ["N", 0.999, 0.3327, 0.0125], ["Ga", 0.171, 0.6699, 0.0537], ["Ga", 0.3335, 0.9996, 0.0515], ["Ga", 0.1672, 0.167, 0.0512], ["Ga", 0.3339, 0.5005, 0.0514], ["Ga", 0.5004, 0.834, 0.0515], ["Ga", 0.4999, 0.3329, 0.0515], ["Ga", 0.6621, 0.6665, 0.0529], ["Ga", 0.8331, 0.9997, 0.0515], ["Ga", 0.6664, 0.1656, 0.0517], ["Ga", 0.8313, 0.498, 0.0552], ["Ga", 0.0029, 0.8376, 0.0537], ["Ga", 0.9998, 0.3293, 0.0527], ["N", 0.0, 0.5, 0.0654], ["N", 0.1667, 0.8333, 0.0654], ["N", 0.0, 0.0, 0.0654], ["N", 0.1667, 0.3333, 0.0654], ["N", 0.3333, 0.6667, 0.0654], ["N", 0.3333, 0.1667, 0.0654], ["N", 0.5, 0.5, 0.0654], ["N", 0.6667, 0.8333, 0.0654], ["N", 0.5, 0.0, 0.0654], ["N", 0.6667, 0.3333, 0.0654], ["N", 0.8333, 0.6667, 0.0654], ["N", 0.8333, 0.1667, 0.0654], ["Ga", 0.0, 0.5, 0.105], ["Ga", 0.1667, 0.8333, 0.105], ["Ga", 0.0, 0.0, 0.105], ["Ga", 0.1667, 0.3333, 0.105], ["Ga", 0.3333, 0.6667, 0.105], ["Ga", 0.3333, 0.1667, 0.105], ["Ga", 0.5, 0.5, 0.105], ["Ga", 0.6667, 0.8333, 0.105], ["Ga", 0.5, 0.0, 0.105], ["Ga", 0.6667, 0.3333, 0.105], ["Ga", 0.8333, 0.6667, 0.105], ["Ga", 0.8333, 0.1667, 0.105], ["N", 0.1667, 0.6667, 0.118], ["N", 0.3333, 1.0, 0.118], ["N", 0.1667, 0.1667, 0.118], ["N", 0.3333, 0.5, 0.118], ["N", 0.5, 0.8333, 0.118], ["N", 0.5, 0.3333, 0.118], ["N", 0.6667, 0.6667, 0.118], ["N", 0.8333, 1.0, 0.118], ["N", 0.6667, 0.1667, 0.118], ["N", 0.8333, 0.5, 0.118], ["N", 0.0, 0.8333, 0.118], ["N", 1.0, 0.3333, 0.118], ["Ga", 0.1667, 0.6667, 0.1575], ["Ga", 0.3333, 1.0, 0.1575], ["Ga", 0.1667, 0.1667, 0.1575], ["Ga", 0.3333, 0.5, 0.1575], ["Ga", 0.5, 0.8333, 0.1575], ["Ga", 0.5, 0.3333, 0.1575], ["Ga", 0.6667, 0.6667, 0.1575], ["Ga", 0.8333, 1.0, 0.1575], ["Ga", 0.6667, 0.1667, 0.1575], ["Ga", 0.8333, 0.5, 0.1575], ["Ga", 0.0, 0.8333, 0.1575], ["Ga", 1.0, 0.3333, 0.1575], ["N", 0.0, 0.5, 0.1705], ["N", 0.1667, 0.8333, 0.1705], ["N", 0.0, 0.0, 0.1705], ["N", 0.1667, 0.3333, 0.1705], ["N", 0.3333, 0.6667, 0.1705], ["N", 0.3333, 0.1667, 0.1705], ["N", 0.5, 0.5, 0.1705], ["N", 0.6667, 0.8333, 0.1705], ["N", 0.5, 0.0, 0.1705], ["N", 0.6667, 0.3333, 0.1705], ["N", 0.8333, 0.6667, 0.1705], ["N", 0.8333, 0.1667, 0.1705], ["Ga", 0.0, 0.5, 0.21], ["Ga", 0.1667, 0.8333, 0.21], ["Ga", 0.0, 0.0, 0.21], ["Ga", 0.1667, 0.3333, 0.21], ["Ga", 0.3333, 0.6667, 0.21], ["Ga", 0.3333, 0.1667, 0.21], ["Ga", 0.5, 0.5, 0.21], ["Ga", 0.6667, 0.8333, 0.21], ["Ga", 0.5, 0.0, 0.21], ["Ga", 0.6667, 0.3333, 0.21], ["Ga", 0.8333, 0.6667, 0.21], ["Ga", 0.8333, 0.1667, 0.21], ["N", 0.1667, 0.6667, 0.223], ["N", 0.3333, 1.0, 0.223], ["N", 0.1667, 0.1667, 0.223], ["N", 0.3333, 0.5, 0.223], ["N", 0.5, 0.8333, 0.223], ["N", 0.5, 0.3333, 0.223], ["N", 0.6667, 0.6667, 0.223], ["N", 0.8333, 1.0, 0.223], ["N", 0.6667, 0.1667, 0.223], ["N", 0.8333, 0.5, 0.223], ["N", 0.0, 0.8333, 0.223], ["N", 1.0, 0.3333, 0.223], ["H", 0.3333, 1.0, 0.2436], ["H", 0.1667, 0.1667, 0.2436], ["H", 0.3333, 0.5, 0.2436], ["H", 0.5, 0.8333, 0.2436], ["H", 0.6667, 0.6667, 0.2436], ["H", 0.6667, 0.1667, 0.2436], ["H", 0.8333, 0.5, 0.2436], ["H", 0.0, 0.8333, 0.2436], ["H", 1.0, 0.3333, 0.2436], ["O", 0.9914, 0.0747, 0.9042], ["La", 0.9903, 0.7311, 0.6891], ["O", 0.6503, 0.7499, 0.7998], ["O", 0.0672, 0.2403, 0.8017], ["O", 0.9159, 0.8976, 0.8357], ["O", 0.6312, 0.3916, 0.9012], ["O", 0.2044, 0.1652, 0.8499], ["La", 0.6233, 0.4394, 0.7412], ["O", 0.1467, 0.8234, 0.6064], ["O", 0.7425, 0.3786, 0.9649], ["O", 0.201, 0.8101, 0.6619], ["O", 0.1757, 0.1446, 0.7609], ["O", 0.7314, 0.1536, 0.7985], ["O", 0.7047, 0.8434, 0.6072], ["La", 0.908, 0.8298, 0.6258], ["Sr", 0.4244, 0.6159, 0.8283], ["Sr", 0.9862, 0.4111, 0.9473], ["La", 0.7617, 0.9947, 0.9293], ["La", 0.7609, 0.2909, 0.8768], ["O", 0.0939, 0.2694, 0.7167], ["O", 0.3398, 0.1484, 0.9622], ["O", 0.763, 0.5017, 0.7814], ["La", 0.4166, 0.2929, 0.8727], ["O", 0.3033, 0.0662, 0.9031], ["O", 0.9344, 0.8965, 0.6698], ["La", 0.1836, 0.366, 0.7596], ["O", 0.8027, 0.6169, 0.605], ["Sr", 0.3246, 0.8248, 0.7037], ["O", 0.5586, 0.2295, 0.7613], ["O", 0.1673, 0.3552, 0.9617], ["Sr", 0.8633, 0.7472, 0.945], ["O", 0.0203, 0.4801, 0.6036], ["O", 0.6316, 0.095, 0.9073], ["O", 0.6632, 0.7336, 0.9095], ["La", 0.9812, 0.3829, 0.6946], ["La", 0.8098, 0.6625, 0.8139], ["O", 0.9804, 0.4069, 0.9002], ["O", 0.0123, 0.0389, 0.6045], ["Sr", 0.326, 0.3682, 0.6945], ["O", 0.8336, 0.621, 0.7252], ["La", 0.2853, 0.857, 0.9406], ["O", 0.9901, 0.3993, 0.7647], ["O", 0.4972, 0.8664, 0.8372], ["O", 0.7531, 0.3062, 0.7153], ["La", 0.1214, 0.0633, 0.8071], ["La", 0.4558, 0.4011, 0.6167], ["O", 0.1454, 0.8805, 0.7233], ["La", 0.2744, 0.8168, 0.8089], ["La", 0.9624, 0.364, 0.8123], ["O", 0.045, 0.7533, 0.7937], ["La", 0.994, 0.6134, 0.7544], ["O", 0.8076, 0.2217, 0.6572], ["O", 0.496, 0.0117, 0.6652], ["O", 0.8244, 0.1797, 0.6038], ["O", 0.9921, 0.9847, 0.9614], ["La", 0.6563, 0.0, 0.6335], ["O", 0.3303, 0.6494, 0.7851], ["O", 0.5003, 0.0072, 0.9616], ["La", 0.814, 0.3986, 0.6254], ["O", 0.859, 0.5191, 0.8511], ["Sr", 0.0905, 0.292, 0.8728], ["O", 0.7604, 0.9565, 0.7458], ["O", 0.1102, 0.6024, 0.7131], ["La", 0.4354, 0.956, 0.8746], ["Sr", 0.9811, 0.0105, 0.7247], ["O", 0.2205, 0.3588, 0.6022], ["O", 0.8613, 0.1915, 0.8497], ["O", 0.9643, 0.7367, 0.9006], ["Sr", 0.57, 0.2397, 0.8083], ["O", 0.4715, 0.3411, 0.6569], ["La", 0.5386, 0.752, 0.7587], ["O", 0.3261, 0.0397, 0.7976], ["O", 0.4388, 0.2411, 0.712], ["O", 0.3104, 0.3775, 0.9047], ["O", 0.3259, 0.1732, 0.604], ["O", 0.5643, 0.5112, 0.847], ["La", 0.5565, 0.2284, 0.9386], ["O", 0.3054, 0.7494, 0.9034], ["La", 0.3331, 0.067, 0.7485], ["La", 0.7422, 0.981, 0.8241], ["O", 0.6133, 0.3273, 0.6021], ["O", 0.32, 0.6784, 0.9619], ["O", 0.4725, 0.9298, 0.744], ["O", 0.5359, 0.1804, 0.8558], ["O", 0.844, 0.1696, 0.961], ["La", 0.437, 0.5936, 0.9321], ["O", 0.439, 0.5139, 0.7375], ["O", 0.9366, 0.5341, 0.6611], ["O", 0.1554, 0.5132, 0.8429], ["O", 0.3599, 0.6771, 0.6062], ["La", 0.7119, 0.1379, 0.7514], ["O", 0.0809, 0.7519, 0.9662], ["O", 0.1608, 0.4182, 0.66], ["O", 0.5132, 0.4914, 0.9612], ["La", 0.0777, 0.9536, 0.8762], ["La", 0.5926, 0.2357, 0.6819], ["La", 0.0351, 0.2393, 0.6284], ["O", 0.6721, 0.8184, 0.9619], ["La", 0.1771, 0.1815, 0.9366], ["O", 0.4959, 0.0023, 0.6054], ["La", 0.3208, 0.0013, 0.6325], ["La", 0.1855, 0.6263, 0.6352], ["O", 0.2076, 0.8479, 0.8532], ["La", 0.0892, 0.6223, 0.8756], ["La", 0.7302, 0.6111, 0.8817]]}, "definitions": "The barrier for holes is the channel's valence edge less the insulator's, and that for electrons is the insulator's conduction edge less the channel's. By our own rule, the glass's valence edge passes over one filled level for every 20 anions, which in oxides usually puts it 0.2 to 0.7 eV under the highest, and with nitrogen can put it further. Its conduction edge passes over up to as many empty levels that are spread over fewer than ten atoms.", "run_times": ["r²SCAN and HSE06 on the channel's crystal (4 atoms): 11 s on 16 vCPUs (Intel Xeon).", "melt, quench and vibrations of the glass with PET-MAD, 6 runs (96 atoms): 636 to 1,810 s each on 4 vCPUs (AMD EPYC, Intel Xeon).", "r²SCAN relaxation of the glass in the DFT code, 6 runs (96 atoms): 175 to 1,143 s each on 16 vCPUs (Intel Xeon).", "levels of the glass in the DFT code, once with HSE06 and twice with dielectric-dependent PBE0, 6 runs (96 atoms): 514 to 843 s each on 16 vCPUs (Intel Xeon).", "melt and quench of the insulator on the channel with PET-MAD, 10 runs (273 atoms): 1,053 to 2,240 s each on 16 vCPUs (AMD EPYC).", "r²SCAN relaxation of the stack in the DFT code, 10 runs (363 atoms): 537 to 1,832 s each on 16 vCPUs (AMD EPYC, Intel Xeon)."]}